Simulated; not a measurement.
{"material": "amorphous SiO₂/largely crystalline HfO₂ with an oxide layer of 75% Sr and 25% B", "family": "dipole layers between amorphous silica and largely crystalline hafnia", "design": {"dopant": "B", "codopant": "Sr", "share": 75}, "added_cations_1e14_per_cm2": {"B": 1.81, "Sr": 5.44}, "method": "Learned potentials made this structure. NEP89 quenched the two films, and PET-MAD relaxed them, and then, with every mass set to 25 u, melted the middle of the stack at 5000 K, held it at 3200 K for 4.5 ps, cooled it to 1400 K in 9 ps and then to 100 K, and relaxed it. r²SCAN at 500 eV (PAW, Γ point, dipole correction) then relaxed it for up to 12 steps, towards 0.12 eV/Å. Atoms tagged 0 stayed where the potentials put them, and those tagged 2 moved as one body. The undoped stacks' and crystalline oxides' values were calculated beforehand in the DFT code, with the same PAW files. A threshold shift is the vacuum step of a blank, which is the same stack with a layer of HfO₂, less this stack's.", "check_against_measurements": "This method missed its check: for six elements, differences between mean shifts were 0.32 V off, where 0.25 was allowed and predicting no change gives 0.44. That supports a large change's direction, and not its size. The other quantities are unchecked. No measured shift was compared for B. Measured with Sr alone, in other stacks: the most negative of five caps of unknown dose (Kirsch et al., Applied Physics Letters, 2008), whose shifts were 0.25 to 0.6 V in size (Sivasubramani et al., VLSI Symposium 2007).", "limits": "There is no silicon channel, gate metal or fixed charge, and the layer was put at the interface by hand. The potentials have no explicit long-range electrostatics. PET-MAD's energies favour large dipoles more than r²SCAN's do, so it probably exaggerates differences between layers. The slab's free faces can set its gap. The melt's height is fixed by an assumed volume for each oxide, which the added thickness mostly repeats.", "note": "This is one small glass. Its step scatters from glass to glass by 0.6 to 1.2 V, depending on the layer, so only the mean of many is a prediction. A state's shares are as the DFT code divides it among the atoms, and another division would give other shares.", "zero_of_the_shifts": "The blank only adds HfO₂ to HfO₂, which should shift nothing, yet its vacuum step lies 0.26 ± 0.05 V from that of the stack with no layer, for an unknown cause. So the zero of these shifts is unsure by about that much, and those from the blank were mostly more negative than the measured ones.", "threshold_shift_of_all_cells_V": {"mean": -0.932, "standard_error": 0.089, "cells": 127, "mean_from_the_stack_with_no_layer": -0.661}, "r2SCAN": {"vacuum_step_hafnia_less_silica_eV": -1.082, "slab_gap_eV": 3.657, "highest_filled_state_shares": {"Si": 0.04, "O": 0.94, "Hf": 0.0, "Sr": 0.02, "B": 0.0}, "lowest_empty_state_shares": {"Si": 0.0, "O": 0.4, "Hf": 0.56, "Sr": 0.01, "B": 0.02}, "threshold_shift_V": -0.444, "largest_force_left_eV_per_angstrom": 0.184, "dopants": {"B": {"effective_coordination_number": 2.96, "oxygen_bond_angstrom": 1.372, "share_of_its_oxygens_on_Si": 0.0, "share_of_its_oxygens_on_Hf": 0.83}, "Sr": {"effective_coordination_number": 5.52, "oxygen_bond_angstrom": 2.557, "share_of_its_oxygens_on_Si": 0.59, "share_of_its_oxygens_on_Hf": 0.56}}, "Si_O_Si_bridges": 42, "oxygens_on_one_Si": 12, "O_O_bonds": 0}, "structure_from_the_learned_potentials": {"cell_angstrom": [10.5, 10.5, 29.0], "elements": "Si Si O O Si O Si O Si Si O O O O O O Si O O Si O O Si O O O O O Si O O O O Si O O Si Si O O Si O Si Si O O Si Si O O O O O O Si O O O O O O O Si O O Si O Si Si O O Si O O O Hf Hf O Hf Hf O Hf Hf O O O O O O Hf O O O O O O O O O Hf Hf O O O Hf Hf O O O Hf O O O O Hf O Hf O O Hf Hf O Hf Hf Hf Hf O O O O O Hf O Hf O O O O O Hf O O O Hf O O O Sr Sr Sr B O O O Sr Sr O O O B Sr", "tags": "10101111000111100010000110110000000110011110001110101001110001100001000111221222111212212211122122212112111212222121112212112121112222112121112211111111111111111", "positions_angstrom": [[0.749, 0.959, 12.574], [3.743, 7.962, 6.212], [10.409, 10.049, 12.723], [6.683, 7.696, 8.107], [9.435, 4.76, 10.864], [1.184, 7.753, 9.58], [6.324, 0.222, 12.108], [2.723, 5.61, 9.314], [7.82, 4.75, 7.265], [2.595, 2.684, 7.542], [5.491, 1.182, 6.379], [0.9, 8.888, 15.539], [5.024, 10.327, 13.116], [3.296, 8.965, 14.346], [4.127, 1.452, 10.533], [7.615, 5.301, 8.784], [2.109, 6.927, 8.522], [10.08, 1.79, 8.378], [6.303, 6.44, 10.607], [6.416, 6.373, 8.992], [4.412, 10.348, 8.341], [3.906, 3.559, 7.861], [4.159, 0.345, 6.804], [6.562, 1.773, 12.356], [7.702, 9.909, 12.53], [9.396, 4.462, 7.102], [2.368, 0.636, 12.988], [5.974, 10.147, 10.624], [6.806, 7.455, 6.496], [1.114, 6.364, 7.39], [6.284, 1.548, 8.875], [2.072, 2.208, 8.978], [2.573, 7.153, 5.36], [4.028, 4.717, 8.982], [5.128, 5.672, 8.329], [10.38, 3.679, 10.063], [10.028, 7.708, 9.608], [6.64, 1.864, 7.31], [7.368, 5.939, 6.24], [3.85, 0.97, 15.192], [2.461, 8.499, 15.708], [9.854, 4.844, 12.402], [9.114, 9.165, 12.304], [9.496, 8.738, 6.568], [3.752, 9.564, 5.912], [1.523, 3.654, 6.868], [8.017, 7.577, 14.661], [0.546, 2.254, 9.618], [4.903, 4.264, 10.363], [0.493, 5.216, 5.172], [5.939, 4.737, 12.687], [6.892, 3.44, 7.032], [0.196, 2.055, 13.582], [9.544, 8.254, 8.129], [1.056, 6.641, 5.798], [9.645, 6.199, 10.078], [9.406, 8.654, 10.785], [0.652, 1.354, 10.979], [3.296, 7.754, 7.777], [2.926, 1.389, 6.651], [8.011, 1.134, 6.912], [9.054, 7.896, 13.381], [3.599, 0.028, 13.877], [10.473, 7.84, 5.615], [5.292, 7.533, 5.88], [9.605, 1.288, 6.884], [10.063, 10.273, 6.502], [5.113, 0.652, 9.618], [0.107, 3.94, 6.164], [7.954, 8.522, 6.025], [10.096, 2.412, 5.776], [6.313, 4.866, 11.157], [2.851, 6.914, 15.831], [0.569, 5.628, 16.003], [1.949, 4.005, 22.011], [8.668, 0.504, 23.393], [7.927, 1.753, 17.244], [4.667, 7.51, 21.817], [3.422, 0.506, 23.402], [6.082, 2.256, 22.292], [8.304, 8.631, 15.883], [2.176, 5.526, 17.356], [1.929, 9.148, 18.636], [9.919, 4.008, 21.806], [0.686, 2.255, 20.195], [9.918, 0.507, 21.81], [4.718, 2.259, 23.768], [6.165, 9.44, 20.143], [4.667, 0.51, 21.814], [0.835, 5.756, 22.292], [5.942, 0.632, 17.802], [3.102, 9.307, 16.947], [9.32, 0.88, 16.004], [9.916, 7.507, 21.807], [1.948, 7.508, 22.012], [8.946, 3.404, 16.312], [9.966, 2.259, 23.766], [7.526, 9.257, 23.816], [7.525, 5.752, 23.821], [9.826, 9.609, 16.712], [6.082, 9.256, 22.294], [3.512, 9.566, 19.681], [4.743, 3.728, 14.974], [2.275, 2.256, 23.828], [9.741, 7.325, 19.657], [10.01, 0.687, 19.621], [5.713, 7.934, 18.412], [2.276, 9.257, 23.827], [0.034, 8.011, 17.97], [3.42, 7.506, 23.404], [7.197, 0.506, 22.001], [4.668, 4.013, 21.817], [1.947, 0.506, 22.014], [2.507, 7.19, 18.701], [0.835, 2.256, 22.296], [5.977, 2.186, 20.232], [9.324, 5.234, 16.756], [5.781, 5.704, 20.169], [9.967, 9.252, 23.767], [8.671, 7.502, 23.393], [10.176, 3.981, 19.663], [7.524, 2.254, 23.815], [4.892, 0.61, 19.518], [4.367, 7.055, 19.6], [0.834, 9.255, 22.295], [4.956, 2.307, 16.495], [7.198, 4.006, 22.002], [0.435, 9.259, 20.172], [8.927, 2.446, 19.005], [0.77, 0.264, 18.01], [7.194, 7.504, 22.009], [3.42, 4.006, 23.403], [9.966, 5.753, 23.764], [8.67, 4.003, 23.391], [0.525, 5.801, 20.237], [3.866, 5.206, 18.587], [4.717, 5.757, 23.778], [6.644, 1.718, 15.645], [2.274, 5.757, 23.823], [5.23, 3.85, 19.334], [0.79, 4.194, 18.038], [8.985, 5.546, 18.726], [4.719, 9.259, 23.773], [6.08, 5.754, 22.3], [4.028, 2.241, 18.514], [6.272, 3.443, 17.696], [2.808, 4.65, 13.908], [0.649, 6.204, 13.711], [8.162, 3.055, 13.594], [0.807, 2.318, 15.956], [6.677, 8.486, 19.284], [7.936, 8.051, 19.369], [7.832, 4.247, 10.987], [8.436, 6.092, 15.181], [5.783, 9.452, 16.06], [4.7, 6.355, 13.873], [2.834, 3.889, 16.242], [8.653, 10.483, 18.281], [6.458, 7.733, 14.404], [3.418, 4.112, 14.985], [4.277, 2.798, 12.363]]}, "structure_after_r2SCAN": {"cell_angstrom": [10.5, 10.5, 29.0], "elements": "Si Si O O Si O Si O Si Si O O O O O O Si O O Si O O Si O O O O O Si O O O O Si O O Si Si O O Si O Si Si O O Si Si O O O O O O Si O O O O O O O Si O O Si O Si Si O O Si O O O Hf Hf O Hf Hf O Hf Hf O O O O O O Hf O O O O O O O O O Hf Hf O O O Hf Hf O O O Hf O O O O Hf O Hf O O Hf Hf O Hf Hf Hf Hf O O O O O Hf O Hf O O O O O Hf O O O Hf O O O Sr Sr Sr B O O O Sr Sr O O O B Sr", "tags": "10101111000111100010000110110000000110011110001110101001110001100001000111221222111212212211122122212112111212222121112212112121112222112121112211111111111111111", "positions_angstrom": [[0.726, 0.868, 12.495], [3.743, 7.962, 6.212], [10.365, 9.979, 12.666], [6.683, 7.696, 8.107], [9.483, 4.727, 10.838], [1.192, 7.763, 9.569], [6.312, 0.123, 12.02], [2.741, 5.632, 9.344], [7.82, 4.75, 7.265], [2.595, 2.684, 7.542], [5.491, 1.182, 6.379], [0.754, 8.858, 15.225], [4.985, 10.108, 12.923], [3.185, 8.789, 14.075], [4.134, 1.381, 10.534], [7.615, 5.301, 8.784], [2.109, 6.927, 8.522], [10.08, 1.79, 8.378], [6.288, 6.385, 10.619], [6.416, 6.373, 8.992], [4.412, 10.348, 8.341], [3.906, 3.559, 7.861], [4.159, 0.345, 6.804], [6.511, 1.675, 12.27], [7.679, 9.831, 12.474], [9.396, 4.462, 7.102], [2.341, 0.505, 12.808], [6.005, 10.066, 10.518], [6.806, 7.455, 6.496], [1.114, 6.364, 7.39], [6.284, 1.548, 8.875], [2.072, 2.208, 8.978], [2.573, 7.153, 5.36], [4.028, 4.717, 8.982], [5.128, 5.672, 8.329], [10.444, 3.674, 10.035], [10.033, 7.683, 9.587], [6.64, 1.864, 7.31], [7.368, 5.939, 6.24], [3.85, 0.747, 14.988], [2.284, 8.396, 15.425], [9.859, 4.784, 12.374], [9.086, 9.085, 12.248], [9.496, 8.738, 6.568], [3.752, 9.564, 5.912], [1.523, 3.654, 6.868], [7.839, 7.371, 14.396], [0.552, 2.229, 9.606], [4.92, 4.226, 10.327], [0.493, 5.216, 5.172], [5.986, 4.668, 12.631], [6.892, 3.44, 7.032], [0.245, 1.99, 13.505], [9.544, 8.254, 8.129], [1.056, 6.641, 5.798], [9.68, 6.165, 10.045], [9.371, 8.627, 10.719], [0.59, 1.271, 10.91], [3.296, 7.754, 7.777], [2.926, 1.389, 6.651], [8.011, 1.134, 6.912], [8.985, 7.762, 13.242], [3.558, -0.141, 13.659], [10.473, 7.84, 5.615], [5.292, 7.533, 5.88], [9.605, 1.288, 6.884], [10.063, 10.273, 6.502], [5.13, 0.626, 9.601], [0.107, 3.94, 6.164], [7.954, 8.522, 6.025], [10.096, 2.412, 5.776], [6.371, 4.756, 11.108], [2.454, 6.806, 15.604], [0.095, 5.615, 16.104], [1.904, 3.814, 21.695], [8.623, 0.313, 23.077], [7.87, 1.523, 16.973], [4.622, 7.319, 21.502], [3.377, 0.315, 23.087], [6.038, 2.064, 21.977], [8.153, 8.298, 15.722], [1.933, 5.432, 17.176], [1.874, 9.03, 18.367], [9.874, 3.817, 21.491], [0.636, 2.03, 19.912], [9.873, 0.316, 21.495], [4.673, 2.068, 23.453], [6.12, 9.237, 19.811], [4.622, 0.319, 21.499], [0.79, 5.565, 21.977], [5.931, 0.438, 17.47], [2.994, 9.166, 16.647], [9.213, 0.654, 15.731], [9.871, 7.316, 21.492], [1.903, 7.317, 21.697], [8.878, 3.208, 16.063], [9.921, 2.068, 23.451], [7.481, 9.066, 23.501], [7.48, 5.561, 23.506], [9.68, 9.381, 16.453], [6.037, 9.065, 21.979], [3.459, 9.481, 19.379], [4.467, 3.526, 14.822], [2.23, 2.065, 23.512], [9.707, 7.128, 19.359], [9.94, 0.494, 19.334], [5.664, 7.724, 18.093], [2.231, 9.066, 23.512], [0.016, 7.886, 17.717], [3.375, 7.315, 23.089], [7.152, 0.315, 21.685], [4.623, 3.822, 21.501], [1.902, 0.315, 21.699], [2.462, 7.089, 18.476], [0.79, 2.065, 21.98], [5.91, 2.026, 19.913], [8.818, 5.069, 16.514], [5.728, 5.512, 19.849], [9.922, 9.061, 23.451], [8.626, 7.312, 23.078], [10.17, 3.768, 19.346], [7.479, 2.063, 23.5], [4.871, 0.444, 19.202], [4.307, 6.861, 19.303], [0.789, 9.064, 21.98], [4.957, 2.111, 16.186], [7.153, 3.815, 21.687], [0.395, 9.085, 19.891], [8.908, 2.246, 18.679], [0.674, 0.108, 17.719], [7.149, 7.313, 21.693], [3.375, 3.815, 23.088], [9.921, 5.562, 23.448], [8.626, 3.812, 23.076], [0.52, 5.617, 19.891], [3.755, 5.056, 18.295], [4.672, 5.566, 23.463], [6.64, 1.648, 15.331], [2.229, 5.566, 23.508], [5.136, 3.694, 19.009], [0.913, 3.83, 17.85], [8.902, 5.319, 18.518], [4.674, 9.068, 23.458], [6.035, 5.563, 21.984], [3.99, 2.052, 18.146], [6.238, 3.342, 17.408], [3.017, 4.9, 13.494], [0.678, 6.015, 13.816], [8.16, 2.963, 13.492], [0.758, 2.132, 15.919], [6.638, 8.279, 18.961], [7.894, 7.84, 19.037], [7.883, 4.17, 10.902], [8.09, 5.822, 14.817], [5.582, 9.109, 15.872], [4.624, 6.691, 12.82], [2.41, 4.126, 15.698], [8.564, 10.268, 18.028], [6.308, 7.637, 14.056], [3.305, 4.244, 14.65], [4.284, 2.774, 12.342]]}, "run_times": ["melt and quench of 2 cells with the learned potential PET-MAD, 64 runs (161 atoms): 2,542 to 6,473 s each on 4 vCPUs (AMD EPYC, Intel Xeon).", "r²SCAN relaxation, 127 runs (161 atoms): 115 to 875 s each on 16 vCPUs (AMD EPYC, Intel Xeon).", "HSE06 single point, 4 runs (161 atoms): 391 to 465 s each on 16 vCPUs (AMD EPYC)."]}